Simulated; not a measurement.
{"formula": "AuGaAl", "space_group": "P4_2/mmc", "property": "plasma frequency and Fermi velocity", "method": {"name": "r²SCAN", "program": "The DFT code and BoltzTraP2 26.3.1", "known_error": "In our tests on 28 metals, its plasma frequencies missed the measured ones by 13% in the median and were mostly too high, most of all in the magnets Fe and FeSn, at 1.7 and 2.6 times the measured."}, "notes": ["BoltzTraP2 interpolated the bands from 1152 irreducible k-points. The sums over the Fermi surface are at 300 K, without spin–orbit coupling. The plasma frequency is Drude's, unscreened. All electrons are taken to have one mean free path λ, which isn't calculated. Correlations that make electrons heavier are left out."], "structure": {"cell": {"a": 4.251, "c": 6.071}, "sites": [["Au", "2c", 0, 0.5, 0], ["Ga", "2e", 0, 0, 0.25], ["Al", "2f", 0.5, 0.5, 0.25]], "relaxed_in": "r²SCAN", "starting_structure": "a calculated one from the Open Quantum Materials Database"}, "values": {"plasma_frequency_eV": 7.78, "rms_fermi_velocity_1e5_m_per_s": 12.3, "resistivity_times_mean_free_path_1e-16_ohm_m2": 10.6, "lowest_plasma_frequency_eV": 7.59, "highest_plasma_frequency_eV": 7.87, "resistivity_times_mean_free_path_along_best_axis_1e-16_ohm_m2": 10.3, "resistivity_times_mean_free_path_along_worst_axis_1e-16_ohm_m2": 11.3}, "ground_state": {"method": "r²SCAN", "program": "dft", "energy_above_hull_meV_per_atom": 16, "magnetic_order": "none"}, "notes_on_the_results": {"notes": ["The plasma frequency is 7.87 eV in the ab plane and 7.59 along c, with a root mean square of 7.78. On their own k-mesh, these sums have 0.28 states per eV and atom at the Fermi level.", "The resistivity times λ is 10.3 × 10⁻¹⁶ Ω m² in the ab plane and 11.3 along c, with a harmonic mean of 10.6.", "The remaining notes are on the crystal's structure and ground state.", "The crystal lies 16 meV per atom above another structure of this formula, one from OQMD in space group P4/nmm."]}, "run_times": {"this_property": ["r²SCAN single point with band energies, 5 runs (6 atoms, 392 k-points): from 9 s to 29 s (both of those: bands at 320 k-points) on 4 vCPUs, summing to 99 s.", "r²SCAN single point with band energies, 2 runs (6 atoms, 392 k-points): 6 s (bands at 432 k-points) and 10 s (bands at 1,152 k-points) on 16 vCPUs (AMD EPYC).", "BoltzTraP2, band interpolation and Boltzmann transport, 4 runs (6 atoms, 5 bands): from 9 s (75 irreducible k-points) to 17 s (1,152 irreducible k-points) on 4 vCPUs (AMD EPYC), summing to 45 s.", "Together these used 14 vCPU-minutes."]}}